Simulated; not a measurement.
{"formula": "ScZrCo", "space_group": "Cmc2_1", "property": "Bader charges", "method": {"name": "r²SCAN, with Bader's analysis of the density", "program": "our DFT code", "known_error": "In our tests on over 100 crystals, our DFT code's and VASP's mean charges of an element differed by 0.01 e in the median, and by about 0.3 e at most, in perchlorates, where our DFT code's match a calculation with all the electrons."}, "notes": ["A Bader charge is not an oxidation state: in a salt it's usually smaller, and in an alloy it also counts how the atoms share the space.", "Our own script averages the atoms' charges, and gives any maximum of the density on a bond between two like atoms of a non-metal or metalloid to those atoms.", "Electrons between the atoms, as in an electride, count as an atom's unless the density has a maximum there.", "The remaining notes are on the crystal's structure and ground state.", "r²SCAN puts the magnetic metals Cr, Fe and Co too low in energy beside many of their compounds, so one that has been made can seem unstable, most of all where that element is among its competing phases.", "r²SCAN can give a metal moments that are too large, or that the real one lacks, and can choose the wrong order."], "structure": {"cell": {"a": 3.277, "b": 11.329, "c": 6.246}, "sites": [["Sc", "4a", 0, 0.2085, 0], ["Zr", "4a", 0, 0.4785, 0.1811], ["Co", "4a", 0, 0.1149, 0.4033]], "relaxed_in": "r²SCAN", "starting_structure": "a calculated one from the Alexandria database"}, "values": {"mean_charges_e": {"Sc": 1.34, "Zr": 0.68, "Co": -2.02}, "mean_basin_volumes_Å3": {"Sc": 13.3, "Zr": 19.9, "Co": 24.8}}, "ground_state": {"method": "r²SCAN", "program": "our DFT code", "energy_above_hull_meV_per_atom": 116, "magnetic_order": "antiferromagnetic"}, "notes_on_the_results": {"notes": ["The remaining notes are on the crystal's structure and ground state.", "Another structure of this formula, one from our own calculations in space group Pnma, lies 60 meV per atom below the crystal."]}, "run_times": {"this_property": ["Our DFT code, r²SCAN single point with Bader charges (6 atoms, 750 k-points, spin-polarised): 2.1 min on 16 vCPUs (Intel Xeon)."]}}